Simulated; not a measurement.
{"step": "Al(CH3)2F* → Al(CH3)F* + CH3*", "face": "RuAl(100)", "about": "Part of a network of reactions for the thermal atomic layer deposition of RuAl on itself. The slab was cut from the crystal at rev-vdW-DF2's lattice (a = 2.993 Å), and is 8.8 Å thick, with its lowest 57% of atoms held and Al outermost. In rev-vdW-DF2 it had the lowest surface energy of 8 endings of 5 low-index faces that aren't polar, each in its smallest cell, at chemical potentials midway between those of the film's equilibria with its two neighbouring solids. In rev-vdW-DF2's tests of this slab with Cl, CO and an adatom, a finer k-mesh than the energies' moved an energy of adsorption by up to 0.02 eV (0.9%), a wider cell (where the site was the same) by 0.02 eV (0.9%), and more held layers by 0.02 eV (1.2%), where the percentages are of those energies' mean size.", "method": "Plane-wave PAW DFT in our DFT code. rev-vdW-DF2 made the structures and vibrations, from starts that learned potentials proposed, and r²SCAN+rVV10, optB88-vdW and RPBE are single points on those structures. optB88-vdW is close kin to rev-vdW-DF2, so their agreement shows little, and RPBE has no dispersion, so it binds large fragments too weakly. A star marks what is adsorbed. Each fragment is alone in its cell on a clean face, where a film that grows is crowded and rough. Energies are electronic, with no zero-point energy unless they say so. The slab is Al48Ru36, with its lowest 48 atoms held, in a cell of 1.07 nm² by 27.5 Å, with a dipole correction. Its k-mesh is 2×2 shifted for structures and 3×3 for energies, which are extrapolated from a Gaussian smearing of 0.2 eV. Each energy had a search for lower electronic states. rev-vdW-DF2's also tested for a magnet, and the other methods have spin only where it found one. Wavenumbers are with the slab held still, so by the reduced mass the stretch of a bond to one of its atoms is too low, by up to about half where that atom is much the lighter. Reactants and products are each at their lowest found, and apart, from runs that aren't among those timed here. Free molecules and solids were relaxed in rev-vdW-DF2 too, in cells and meshes of their own, and each method has one cutoff for them and the slab. Atoms count as bonded within 1.22 times the sum of their covalent radii plus 0.1 Å, and hollows of different stacking aren't told apart.", "search": "The learned potential PET-MAD began 18 scans and 40 guesses with the bonds half made, and refined the lowest, which it also tried at 24 other places. Another learned potential climbed from 32 copies of the lowest tops. DFT tried 2 of the lowest paths, and a lower one may exist. Moves between sites and conformers are taken to be faster than the step. One calculator jumped between all these structures, which is the likely cause of any warning on its trajectory's energy.", "known_errors": ["Against 15 barriers of small molecules on Ru, Rh, Ir and NiAl, derived from measurements (three are those of functionals that match molecular beams, one of them RPBE), the mean absolute error was 0.41 eV (46% of the mean size) in rev-vdW-DF2, 0.50 (55%) in r²SCAN+rVV10, 0.35 (39%) in optB88-vdW and 0.16 (18%) in RPBE. On average rev-vdW-DF2 put the 7 from the gas 0.56 eV (77%) too low, the 5 splittings on the surface 0.29 eV (31%) too low and the 3 recombinations 0.28 eV (22%) too high. In rev-vdW-DF2, 29 differences between them of over 0.2 eV (0.87 on average) were 58% off, and 86% had the right sign. So rev-vdW-DF2 missed our pass mark (0.2 eV and 25%, with differences under 50% off and 85% right in sign). RPBE met it. Trends between faces are barely tested. No measured case had a halogen, a precursor or a large ligand, or was on Mo or a silicide.", "In all 26 whole reactions that were checked against tabulated enthalpies (of metal halides, carbonyls and RuO₄), all four methods put the way from the gaseous precursor to the film too far uphill, by a mean 1.6 to 1.9 eV a molecule (47% to 57% of the mean size). Their spread doesn't show this error, and how it's shared among the steps is unknown.", "A random 162 steps were searched again on PET-MAD alone, about three times as hard and from another seed. In rev-vdW-DF2 its top was over 0.1 eV lower (about 14% of a typical barrier) in 24, and that much higher in 11. Only 10 of the lower ones were converged saddles that lead to the products, and those were at most 0.5 eV lower.", "As a test of the program alone, VASP made r²SCAN+rVV10 single points on the same structures for 1099 steps of smaller fragments without spin. Its barriers differed from our DFT code's by a mean 0.004 eV (0.6% of their mean size), and by at most 0.03."], "outcome": "The top is a saddle that was converged on DFT's forces, with a negative curvature along its mode. DFT relaxations from its two sides gave the structures before and after it. Those could stop at 0.05 eV/Å, so either may be a shelf and no true minimum.", "top_above_the_reactants_eV": {"rev-vdW-DF2": 0.7, "r²SCAN+rVV10": 0.84, "optB88-vdW": 0.67, "RPBE": 0.68, "range": "0.17 eV, 24% of their mean size (0.17 eV without RPBE)"}, "top_above_the_free_molecule_eV": {"rev-vdW-DF2": -1.21, "r²SCAN+rVV10": -1.34, "optB88-vdW": -1.26, "RPBE": -0.42, "range": "0.92 eV, 87% of their mean size (0.13 eV without RPBE)", "signs": "agree"}, "reaction_energy_eV": {"rev-vdW-DF2": 0.5, "r²SCAN+rVV10": 0.73, "optB88-vdW": 0.43, "RPBE": 0.32, "range": "0.41 eV, 83% of their mean size (0.30 eV without RPBE)", "signs": "agree"}, "rates": {"about": "By transition-state theory, at kT/h over the highest in free energy of the top and the two sides, with no tunnelling, diffusion or count of equivalent paths. Where two fragments meet, a constant is per site, and is to be multiplied by both coverages. The adsorbate's atoms vibrate harmonically on a rigid slab, with imaginary modes and those under 50 cm⁻¹ raised to that, which understates the entropy of what is loosely bound.", "°C": [200, 300, 400], "forward": {"rev-vdW-DF2_zero_point_change_to_the_top_eV": -0.01, "rev-vdW-DF2_prefactor_over_the_top_at_300_°C_per_s": "3.1e+12", "log10_rate_constant_per_s": {"rev-vdW-DF2": [5.2, 6.5, 7.4], "r²SCAN+rVV10": [3.6, 5.2, 6.3], "optB88-vdW": [5.5, 6.7, 7.6], "RPBE": [5.4, 6.6, 7.5], "range": [1.9, 1.5, 1.3], "range_without_RPBE": [1.9, 1.5, 1.3]}}, "backward": {"rev-vdW-DF2_zero_point_change_to_the_top_eV": 0.01, "rev-vdW-DF2_prefactor_over_the_top_at_300_°C_per_s": "1.5e+11", "log10_rate_constant_per_s": {"rev-vdW-DF2": [8.9, 9.3, 9.6], "r²SCAN+rVV10": [9.8, 10.0, 10.2], "optB88-vdW": [8.5, 9.0, 9.3], "RPBE": [7.2, 7.9, 8.4], "range": [2.6, 2.1, 1.8], "range_without_RPBE": [1.3, 1.0, 0.9]}}, "from_the_gas": {"about": "Of an ideal gas that is trapped at every collision, and then either leaves or takes this step, on 15 sites a nm².", "collisions_per_site_and_s_at_10_Pa": [9300.0, 8400.0, 7800.0], "log10_chance_per_collision": {"rev-vdW-DF2": [0.0, 0.0, 0.0], "r²SCAN+rVV10": [0.0, 0.0, 0.0], "optB88-vdW": [0.0, 0.0, 0.0], "RPBE": [-2.3, -2.9, -3.3], "range": [2.3, 2.9, 3.3], "range_without_RPBE": [0.0, 0.0, 0.0]}}}, "in_rev-vdW-DF2": {"apart": {"Al(CH3)2F*": "Al to 4 Al and 1 Ru; C to 1 Al; F to 1 Al", "Al(CH3)F*": "Al to 4 Al and 1 Ru; F to 1 Al", "CH3*": "C to 1 Al"}, "along_the_path": {"before": {"eV_against_the_top_on_the_structures_mesh": -0.7, "parting_Al1–C6_Å": 1.98, "bonded": "Al to 4 Al and 1 Ru; C to 1 Al; F to 1 Al"}, "top": {"eV_against_the_top_on_the_structures_mesh": 0.0, "parting_Al1–C6_Å": 2.72, "bonded": "Al to 4 Al and 1 Ru; C to 1 Al; F to 1 Al"}, "after": {"eV_against_the_top_on_the_structures_mesh": -0.01, "parting_Al1–C6_Å": 3.05, "bonded": "Al to 4 Al and 1 Ru; C to 1 Al; F to 1 Al"}}, "at_the_top": {"bonds_to_the_slab_Å": {"Al1–Ru(s)": [2.5], "Al1–Al(s)": [2.68, 2.7, 2.79, 3.01], "C6–Al(s)": [2.07], "F10–Al(s)": [1.87]}, "own_bonds_Å": {"Al1–C2": 1.98, "Al1–F10": 1.88}, "bader_charge_e": -0.5, "bader_charges_e": {"Al1": 1.97, "C2": -0.69, "C6": -0.72, "F10": -0.97}, "work_function_eV": {"clean": 3.36, "with_it": 3.65}, "d_band_centre_of_the_bonded_atoms_when_clean_eV": -1.24, "largest_move_of_a_slab_atom_Å": 0.48, "wavenumbers_cm-1": "30 100 101 128 141 156 194 216 254 260 342 413 434 567 597 612 629 696 1170 1190 1378 1384 1398 1407 2872 2916 2922 2992 2997 3022", "structure_Å": "Al1 0.00 0.00 1.70; C2 -1.14 -0.37 3.28; H3 -1.90 0.43 3.36; H4 -1.65 -1.34 3.25; H5 -0.53 -0.33 4.20; C6 1.02 -2.42 2.38; H7 0.16 -2.80 2.94; H8 1.46 -1.60 2.98; H9 1.80 -3.21 2.43; F10 0.06 1.86 1.97; Ru(s) 0.26 -0.09 -0.78; Al(s) -2.00 -0.53 0.00; Al(s) 0.77 -2.30 0.33; Al(s) 2.48 0.37 0.04; Al(s) -0.12 2.20 0.14"}}, "notes": ["No barrier was sought between the gas and its adsorbed state."], "doubts": ["Some of these results are doubtful; see the notes after them."], "notes_on_the_results": {"doubts": ["On a rigid slab the saddle has no imaginary mode, so its lowest one is left out of the rates."]}, "run_times": ["a search for a fragment's poses with the learned potential PET-MAD (94 atoms): 449 s on 16 vCPUs (AMD EPYC).", "a search for a step's saddles with the learned potential PET-MAD (94 atoms): 1,300 s on 16 vCPUs (AMD EPYC).", "rev-vdW-DF2 search for a saddle and its ends in our DFT code, with the learned potential PET-MAD choosing the steps (94 atoms): 495 s on 16 vCPUs (AMD EPYC).", "rev-vdW-DF2 relaxation of a slab in our DFT code (84 atoms): 28 s on 16 vCPUs (AMD EPYC).", "rev-vdW-DF2 single point on a slab in our DFT code, with a search for lower electronic states, 3 runs (84 to 94 atoms): 16 to 222 s each on 16 vCPUs (AMD EPYC).", "r²SCAN+rVV10 single point on a slab in our DFT code, with a search for lower electronic states, 2 runs (84 to 94 atoms): 105 to 140 s each on 16 vCPUs (AMD EPYC).", "optB88-vdW single point on a slab in our DFT code, with a search for lower electronic states, 2 runs (84 to 94 atoms): 30 to 58 s each on 16 vCPUs (AMD EPYC).", "RPBE single point on a slab in our DFT code, with a search for lower electronic states, 2 runs (84 to 94 atoms): 25 to 98 s each on 16 vCPUs (AMD EPYC, Intel Xeon).", "searches for saddles and their ends with a learned potential, and not DFT (94 atoms): 7 s on one shared H100.", "rev-vdW-DF2 force constants of an adsorbate by finite differences in our DFT code, 2 runs (94 atoms): 711 to 897 s each on 16 vCPUs (AMD EPYC, Intel Xeon)."]}